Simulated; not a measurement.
{"step": "Mo(HF)NF5* → MoNF5* + HF*", "face": "β-Mo₂N(001)", "about": "Part of a network of reactions for the thermal atomic layer deposition of Mo2N on itself. The slab was cut from the crystal at rev-vdW-DF2's lattice (a = 4.244, c = 7.987 Å), and is 10.3 Å thick, with its lowest 67% of atoms held and Mo and N outermost. In rev-vdW-DF2 it had the lowest surface energy of 12 endings with the film's own formula, of 8 low-index faces that aren't polar, each in its smallest cell. In rev-vdW-DF2's tests of this slab with Cl, CO and an adatom, a finer k-mesh than the energies' moved an energy of adsorption by up to 0.03 eV (1.3%), a wider cell (where the site was the same) by 0.01 eV (0.4%), and more held layers by 0.01 eV (0.6%), where the percentages are of those energies' mean size. In rev-vdW-DF2 3.5% of the bulk crystal's phonon modes are imaginary, down to 125i cm⁻¹, so it may distort, though this slab didn't. By that functional's static energies this ending would take up more N wherever the film is stable, so a lone fragment here binds to a face that would probably be partly covered. Vibrations are taken on a rigid slab, so by the reduced mass the stretch of a bond to one of its N, other than H's, can be a quarter or more too low. The film is taken to be this form of the crystal, though it may grow in another, or be amorphous.", "method": "Plane-wave PAW DFT in our DFT code. rev-vdW-DF2 made the structures and vibrations, from starts that learned potentials proposed, and r²SCAN+rVV10, optB88-vdW and RPBE are single points on those structures. optB88-vdW is close kin to rev-vdW-DF2, so their agreement shows little, and RPBE has no dispersion, so it binds large fragments too weakly. A star marks what is adsorbed. Each fragment is alone in its cell on a clean face, where a film that grows is crowded and rough. Energies are electronic, with no zero-point energy unless they say so. The slab is Mo72N36, with its lowest 72 atoms held, in a cell of 1.08 nm² by 27.5 Å, with a dipole correction. Its k-mesh is 2×2 shifted for structures and 3×3 shifted for energies, which are extrapolated from a Gaussian smearing of 0.2 eV. Each energy had a search for lower electronic states. rev-vdW-DF2's also tested for a magnet, and the other methods have spin only where it found one. Wavenumbers are with the slab held still, so by the reduced mass the stretch of a bond to one of its atoms is too low, by up to about half where that atom is much the lighter. Reactants and products are each at their lowest found, and apart, from runs that aren't among those timed here. Atoms count as bonded within 1.22 times the sum of their covalent radii plus 0.1 Å, and hollows of different stacking aren't told apart.", "search": "The learned potential PET-MAD began 18 scans and 40 guesses with the bonds half made, and refined the lowest, which it also tried at 24 other places. Another learned potential climbed from 32 copies of the lowest tops. DFT tried 2 of the lowest paths, and a lower one may exist. Moves between sites and conformers are taken to be faster than the step. One calculator jumped between all these structures, which is the likely cause of any warning on its trajectory's energy.", "known_errors": ["Against 15 barriers of small molecules on Ru, Rh, Ir and NiAl, derived from measurements (three are those of functionals that match molecular beams, one of them RPBE), the mean absolute error was 0.41 eV (46% of the mean size) in rev-vdW-DF2, 0.50 (55%) in r²SCAN+rVV10, 0.35 (39%) in optB88-vdW and 0.16 (18%) in RPBE. On average rev-vdW-DF2 put the 7 from the gas 0.56 eV (77%) too low, the 5 splittings on the surface 0.29 eV (31%) too low and the 3 recombinations 0.28 eV (22%) too high. In rev-vdW-DF2, 29 differences between them of over 0.2 eV (0.87 on average) were 58% off, and 86% had the right sign. So rev-vdW-DF2 missed our pass mark (0.2 eV and 25%, with differences under 50% off and 85% right in sign). RPBE met it. Trends between faces are barely tested. No measured case had a halogen, a precursor or a large ligand, or was on Mo or a silicide.", "In all 26 whole reactions that were checked against tabulated enthalpies (of metal halides, carbonyls and RuO₄), all four methods put the way from the gaseous precursor to the film too far uphill, by a mean 1.6 to 1.9 eV a molecule (47% to 57% of the mean size). Their spread doesn't show this error, and how it's shared among the steps is unknown.", "A random 162 steps were searched again on PET-MAD alone, about three times as hard and from another seed. In rev-vdW-DF2 its top was over 0.1 eV lower (about 14% of a typical barrier) in 24, and that much higher in 11. Only 10 of the lower ones were converged saddles that lead to the products, and those were at most 0.5 eV lower.", "As a test of the program alone, VASP made r²SCAN+rVV10 single points on the same structures for 1099 steps of smaller fragments without spin. Its barriers differed from our DFT code's by a mean 0.004 eV (0.6% of their mean size), and by at most 0.03."], "outcome": "On the lowest proposed path DFT found no saddle, and its start relaxed straight to the products. The top is no stationary point: DFT relaxed it with its reacting coordinates held where PET-MAD's path was highest, and with springs on any other bond within the adsorbate that was about to part.", "rates": {"about": "By transition-state theory, at kT/h over the highest in free energy of the top and the two sides, with no tunnelling, diffusion or count of equivalent paths. Where two fragments meet, a constant is per site, and is to be multiplied by both coverages. The adsorbate's atoms vibrate harmonically on a rigid slab, with imaginary modes and those under 50 cm⁻¹ raised to that, which understates the entropy of what is loosely bound.", "°C": [200, 300, 400], "backward": {"rev-vdW-DF2_zero_point_change_to_the_top_eV": 0.04, "rev-vdW-DF2_prefactor_over_the_top_at_300_°C_per_s": "6.0e+12", "log10_rate_constant_per_s": {"rev-vdW-DF2": [6.0, 7.2, 8.0], "r²SCAN+rVV10": [9.2, 9.8, 10.2], "optB88-vdW": [6.8, 7.8, 8.6], "RPBE": [8.2, 9.0, 9.6], "range": [3.2, 2.6, 2.2], "range_without_RPBE": [3.2, 2.6, 2.2]}}}, "in_rev-vdW-DF2": {"apart": {"MoNF5*": "Mo to 4 Mo; F to 1 Mo (×4); N to 5 Mo", "HF*": "F to 1 Mo"}, "along_the_path": {"top": {"eV_against_the_top_on_the_structures_mesh": 0.0, "parting_Mo1–F2_Å": 2.66, "bonded": "Mo to 4 Mo; F to 1 Mo (×4); N to 5 Mo"}, "after": {"eV_against_the_top_on_the_structures_mesh": -0.46, "parting_Mo1–F2_Å": 3.74, "bonded": "Mo to 4 Mo; F to 1 Mo (×4); N to 5 Mo"}}, "at_the_top": {"bonds_to_the_slab_Å": {"Mo1–Mo(s)": [3.18, 3.18, 3.22, 3.26], "F5–Mo(s)": [2.11], "F6–Mo(s)": [2.12], "F7–Mo(s)": [2.15], "F8–Mo(s)": [2.1], "N9–Mo(s)": [2.12, 2.21, 2.23, 2.23, 2.26]}, "own_bonds_Å": {"F2–H3": 0.96, "Mo1–F4": 1.97, "Mo1–F5": 2.07, "Mo1–F6": 2.07, "Mo1–F7": 2.05, "Mo1–F8": 2.09, "Mo1–N9": 2.04}, "bader_charge_e": -2.6, "bader_charges_e": {"Mo1": 2.19, "F2": -0.73, "H3": 0.71, "F4": -0.65, "F5": -0.68, "F6": -0.69, "F7": -0.68, "F8": -0.68, "N9": -1.41}, "work_function_eV": {"clean": 4.15, "with_it": 5.25}, "d_band_centre_of_the_bonded_atoms_when_clean_eV": -0.33, "moment_of_the_cell_μB": 2.28, "largest_move_of_a_slab_atom_Å": 0.29, "wavenumbers_cm-1": "51i 48 65 72 98 122 138 145 183 201 212 290 318 345 350 356 366 377 389 398 417 425 513 528 660 826 3341", "structure_Å": "Mo1 0.00 0.00 2.10; F2 -1.61 0.01 4.22; H3 -0.70 0.08 4.52; F4 0.76 0.11 3.91; F5 1.38 1.52 1.82; F6 -1.42 1.49 1.88; F7 -1.45 -1.44 1.91; F8 1.45 -1.49 1.93; N9 0.07 -0.03 0.06; Mo(s) -1.60 -1.45 -0.24; Mo(s) 1.50 1.66 -0.28; Mo(s) -1.52 1.54 -0.24; Mo(s) 1.63 -1.61 -0.16; Mo(s) -0.10 0.15 -2.05"}}, "notes": ["Mo(HF)NF5* has no energy, as it relaxed to MoNF5* + HF*."], "doubts": ["Some of these results are doubtful; see the notes after them."], "notes_on_the_results": {"doubts": ["MoNF5* has a moment in r²SCAN+rVV10 that differs from rev-vdW-DF2's by over 2 μB, so that energy may include the slab's own magnetism.", "The top has a moment in r²SCAN+rVV10 that differs from rev-vdW-DF2's by over 2 μB, so that energy may include the slab's own magnetism."]}, "run_times": ["a search for a fragment's poses with the learned potential PET-MAD (117 atoms): 2,036 s on 16 vCPUs (Intel Xeon).", "a search for a step's saddles with the learned potential PET-MAD (117 atoms): 1,726 s on 16 vCPUs (Intel Xeon).", "rev-vdW-DF2 search for a saddle and its ends in our DFT code, with the learned potential PET-MAD choosing the steps, 2 runs (117 atoms): 553 to 6,487 s each on 16 vCPUs (AMD EPYC, Intel Xeon).", "rev-vdW-DF2 relaxation of a slab in our DFT code (108 atoms): 56 s on 16 vCPUs (AMD EPYC).", "rev-vdW-DF2 single point on a slab in our DFT code, with a search for lower electronic states, 2 runs (108 atoms): 31 to 1,487 s each on 16 vCPUs (AMD EPYC, Intel Xeon).", "r²SCAN+rVV10 single point on a slab in our DFT code, with a search for lower electronic states (108 atoms): 227 s on 16 vCPUs (AMD EPYC).", "optB88-vdW single point on a slab in our DFT code, with a search for lower electronic states (108 atoms): 95 s on 16 vCPUs (Intel Xeon).", "RPBE single point on a slab in our DFT code, with a search for lower electronic states (108 atoms): 122 s on 16 vCPUs (Intel Xeon).", "searches for saddles and their ends with a learned potential, and not DFT (117 atoms): 55 s on one shared H100.", "rev-vdW-DF2 single point on a slab in our DFT code, with a search for lower electronic states (117 atoms): 560 s on 32 vCPUs (AMD EPYC).", "r²SCAN+rVV10 single point on a slab in our DFT code, with a search for lower electronic states (117 atoms): 1,260 s on 32 vCPUs (Intel Xeon).", "optB88-vdW single point on a slab in our DFT code, with a search for lower electronic states (117 atoms): 391 s on 32 vCPUs (AMD EPYC).", "RPBE single point on a slab in our DFT code, with a search for lower electronic states (117 atoms): 719 s on 32 vCPUs (AMD EPYC).", "rev-vdW-DF2 force constants of an adsorbate by finite differences in our DFT code, 2 runs (117 atoms): 1,038 to 2,143 s each on 16 vCPUs (AMD EPYC, Intel Xeon)."]}